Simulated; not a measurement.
{"material": "amorphous Hf₀.₇Tm₀.₃O₁.₈₅ on InGaAs₂", "family": "amorphous insulators on silicon, germanium and other cubic channels", "design": {"channel": "InGaAs2", "host": "Hf", "guest": "Tm", "share": 0.3, "nitrogen": 0}, "what": "one periodic stack of amorphous Hf₀.₇Tm₀.₃O₁.₈₅ and InGaAs₂(001), with two interfaces", "formula": "Ga24Hf33In24Tm14As40O99", "method": "A stack is periodic, with two abrupt interfaces on InGaAs₂(001), and has no native oxide, interlayer, hydrogen or fixed charge. Both of the channel's faces end in Ga and In. The insulator has just enough extra anions to take the electrons of the faces' cut bonds. The channel is an unstrained, ordered cell of eight atoms, and not a random alloy. The insulator was melted and quenched between the faces by the learned potential PET-MAD, with every mass set to 25 u, under restraints that keep the channel whole, its back bonds free of anions, the anions apart and the film unpolarised. Then r²SCAN relaxed it for up to about eight steps at one k-point, with the channel's inner planes held, and lined up the two sides by the potentials at their atoms. The insulator's edges are medians over 6 cells of the glass alone, which PET-MAD quenched and r²SCAN relaxed. They are from PBE0 with 1/ε∞ of exact exchange, in one snapshot of PET-MAD's zero-point and 300 K vibrations. The channel's edges are HSE06's at r²SCAN's lattice, with the valence edge raised as spin–orbit coupling raises r²SCAN's. The code is our DFT code, but for the channel's lattice and spin–orbit shift and the glass's ε∞, which are VASP's.", "check_against_measurements": {"summary": "This method failed its check, against internal photoemission from one group on 12 channels and photoemission from seven groups on silicon. Between channels, a change in the insulator's conduction edge over the channel's valence edge was 0.68 eV off (root mean square), where 0.5 was allowed and predicting no change gives 0.70. A change of insulator was 0.69 eV off for electrons, against 0.64, and 0.87 for holes, against 0.92. Without silica, both were about twice as far off as predicting no change. Against internal photoemission, the conduction edges of insulators other than silica lay 0.5 eV too low on silicon, on average, and 0.5 eV too high on germanium. Barriers for holes were 0.7 eV too high on average, and Al₂O₃'s and HfO₂'s on silicon 0.9 to 2.3 eV too high. Nine of the alloy channels weren't compared, SiGe among them. The channel's gap, which the barrier for electrons subtracts, is unchecked, as are the density, the permittivity and the bonds.", "properties": {}}, "known_limit": "Where our DFT code holds a lanthanide's 4f shell in the core, it uses pslibrary's PAW files with an added f projector. That projector was set by agreement with VASP, so a repeat in VASP isn't wholly independent.", "caveats": ["The potential feels no long-range field, and it sets where the ions near the interface end up, and so the interface's dipole. Melting eight pairs again in r²SCAN moved their mean barriers by up to 0.7 eV, and the standard errors leave that out.", "A stack has a gap if r²SCAN gives it over 0.3 eV at its one k-point. The others are averaged in, and the mean is unsound if they are the majority.", "The learned potential treated Tm as Lu. DFT has Tm with its 4f shell in the core, so the edges leave out any 4f levels.", "By our own rule, a cell is partly crystallised if its cations' strongest Bragg peak is over half a perfect crystal's. Glassy ones have 0.15 to 0.4 of it, and some lie between.", "The hybrid's gaps of these glasses can miss those of real films by about 2 eV either way. Silica's is 9.9 eV against a measured 8.9 (Afanas'ev and Stesmans, 2000)."], "against_photoemission": "This very pair wasn't compared. In the check's HfO₂ on InGaAs₂, the insulator's conduction edge over the channel's valence edge is within 0.1 eV of one group's measured value, and the barrier for holes is 0.55 eV above what follows from that group's gap of the insulator. This design may miss by another amount.", "this_stack": {"electron_barrier_ev": 3.257, "hole_barrier_ev": 2.316, "r2scan_gap_at_one_k_point_ev": 1.42}, "mean_of_all_stacks": {"electron_barrier_ev": 3.047, "hole_barrier_ev": 2.526, "percent_with_a_gap": 100.0}, "partly_crystallised": false, "strongest_bragg_peak_of_the_cations": 0.294, "mean_atom_of_the_channel_faces": {"bonds_to_insulator_anions": 2.125, "bonds_to_insulator_cations": 0.188, "bonds_along_the_face": 0.0, "share_with_under_four_bonds": 0.062}, "largest_force_left_ev_angstrom": 0.059, "quench_ps": 14.1, "structure_from_learned_potential": {"lattice_angstrom": [[11.782, 0.0, 0.0], [0.0, 11.782, 0.0], [0.0, 0.0, 31.401]], "sites_fractional": [["Ga", 0.9837, 0.0117, 0.4661], ["In", 0.2123, 0.2232, 0.4663], ["Ga", 0.9943, 0.522, 0.4722], ["In", 0.2133, 0.7098, 0.461], ["Ga", 0.5233, 0.0363, 0.4719], ["In", 0.7732, 0.2866, 0.4721], ["Ga", 0.5109, 0.5078, 0.475], ["In", 0.7183, 0.7323, 0.4673], ["As", 0.1184, 0.3849, 0.4216], ["As", 0.3852, 0.131, 0.4243], ["As", 0.1058, 0.8765, 0.4243], ["As", 0.3934, 0.6295, 0.4243], ["As", 0.612, 0.3772, 0.425], ["As", 0.8784, 0.1391, 0.4199], ["As", 0.609, 0.8837, 0.425], ["As", 0.8795, 0.6329, 0.4216], ["Ga", 0.0053, 0.2563, 0.3749], ["In", 0.2519, 0.9994, 0.3767], ["Ga", 0.9975, 0.7506, 0.3743], ["In", 0.2579, 0.5007, 0.3754], ["Ga", 0.5003, 0.2522, 0.3759], ["In", 0.7506, 0.0009, 0.3759], ["Ga", 0.4995, 0.756, 0.3754], ["In", 0.7487, 0.4983, 0.3758], ["As", 0.1151, 0.125, 0.3283], ["As", 0.385, 0.375, 0.3283], ["As", 0.1151, 0.625, 0.3283], ["As", 0.385, 0.875, 0.3283], ["As", 0.6151, 0.125, 0.3283], ["As", 0.885, 0.375, 0.3283], ["As", 0.6151, 0.625, 0.3283], ["As", 0.885, 0.875, 0.3283], ["Ga", 0.0, 0.0, 0.2814], ["In", 0.25, 0.25, 0.2814], ["Ga", 0.0, 0.5, 0.2814], ["In", 0.25, 0.75, 0.2814], ["Ga", 0.5, 0.0, 0.2814], ["In", 0.75, 0.25, 0.2814], ["Ga", 0.5, 0.5, 0.2814], ["In", 0.75, 0.75, 0.2814], ["As", 0.1151, 0.375, 0.2345], ["As", 0.385, 0.125, 0.2345], ["As", 0.1151, 0.875, 0.2345], ["As", 0.385, 0.625, 0.2345], ["As", 0.6151, 0.375, 0.2345], ["As", 0.885, 0.125, 0.2345], ["As", 0.6151, 0.875, 0.2345], ["As", 0.885, 0.625, 0.2345], ["Ga", 0.0, 0.25, 0.1876], ["In", 0.25, 0.0, 0.1876], ["Ga", 0.0, 0.75, 0.1876], ["In", 0.25, 0.5, 0.1876], ["Ga", 0.5, 0.25, 0.1876], ["In", 0.75, 0.0, 0.1876], ["Ga", 0.5, 0.75, 0.1876], ["In", 0.75, 0.5, 0.1876], ["As", 0.1151, 0.125, 0.1407], ["As", 0.385, 0.375, 0.1407], ["As", 0.1151, 0.625, 0.1407], ["As", 0.385, 0.875, 0.1407], ["As", 0.6151, 0.125, 0.1407], ["As", 0.885, 0.375, 0.1407], ["As", 0.6151, 0.625, 0.1407], ["As", 0.885, 0.875, 0.1407], ["Ga", 0.0101, 0.9937, 0.095], ["In", 0.2445, 0.2572, 0.0917], ["Ga", 0.9944, 0.5024, 0.0936], ["In", 0.2488, 0.7546, 0.0904], ["Ga", 0.4943, 0.0037, 0.0942], ["In", 0.7517, 0.2524, 0.0938], ["Ga", 0.4945, 0.5004, 0.0941], ["In", 0.7473, 0.7524, 0.0951], ["As", 0.0933, 0.3711, 0.044], ["As", 0.3968, 0.1439, 0.043], ["As", 0.1338, 0.9027, 0.04], ["As", 0.3703, 0.6093, 0.0447], ["As", 0.6246, 0.3909, 0.0486], ["As", 0.8883, 0.1127, 0.0525], ["As", 0.5965, 0.8649, 0.0506], ["As", 0.885, 0.6364, 0.0466], ["Ga", 0.9892, 0.222, 0.9989], ["In", 0.2472, 0.0824, 0.9865], ["Ga", 0.0144, 0.7614, 0.0049], ["In", 0.2093, 0.5093, 0.9966], ["Ga", 0.5466, 0.2514, 0.9998], ["In", 0.7353, 0.9945, 0.0136], ["Ga", 0.4928, 0.7311, 0.0018], ["In", 0.727, 0.5421, 0.0002], ["O", 0.6364, 0.5845, 0.4966], ["Hf", 0.0136, 0.0952, 0.5549], ["Hf", 0.1751, 0.7692, 0.7167], ["O", 0.6827, 0.1905, 0.5939], ["Hf", 0.5037, 0.9207, 0.5733], ["O", 0.1444, 0.0256, 0.5846], ["O", 0.1621, 0.1573, 0.8602], ["O", 0.8706, 0.2496, 0.96], ["O", 0.183, 0.6415, 0.8927], ["O", 0.7141, 0.3959, 0.7785], ["O", 0.2357, 0.8955, 0.8374], ["O", 0.1666, 0.3824, 0.6866], ["O", 0.3178, 0.1664, 0.9302], ["O", 0.1945, 0.7265, 0.7794], ["Hf", 0.3073, 0.5854, 0.7749], ["O", 0.8716, 0.1996, 0.5296], ["Tm", 0.9843, 0.1211, 0.8484], ["O", 0.9466, 0.367, 0.4802], ["Tm", 0.8525, 0.8413, 0.5739], ["O", 0.9156, 0.5418, 0.5278], ["O", 0.8808, 0.0394, 0.5921], ["O", 0.3207, 0.8962, 0.588], ["Hf", 0.8683, 0.0453, 0.6575], ["O", 0.6385, 0.7773, 0.8094], ["O", 0.6451, 0.0635, 0.8144], ["O", 0.6758, 0.9426, 0.5683], ["O", 0.9564, 0.7381, 0.8687], ["O", 0.5948, 0.0805, 0.8994], ["Hf", 0.8749, 0.3722, 0.9158], ["O", 0.416, 0.5709, 0.626], ["Hf", 0.7424, 0.0921, 0.5483], ["O", 0.0654, 0.7686, 0.6676], ["O", 0.2456, 0.2441, 0.775], ["O", 0.5285, 0.2991, 0.943], ["O", 0.6939, 0.0338, 0.6618], ["O", 0.8434, 0.8671, 0.6484], ["O", 0.3871, 0.1565, 0.8418], ["Hf", 0.9037, 0.7788, 0.701], ["Tm", 0.0643, 0.8463, 0.8217], ["Hf", 0.0849, 0.3813, 0.6244], ["O", 0.9421, 0.3833, 0.7419], ["Hf", 0.8106, 0.5075, 0.7469], ["O", 0.6657, 0.5755, 0.8757], ["Tm", 0.3059, 0.0728, 0.5567], ["O", 0.7504, 0.7928, 0.725], ["O", 0.5682, 0.8987, 0.7263], ["Hf", 0.1508, 0.8673, 0.6177], ["O", 0.6347, 0.5766, 0.7292], ["O", 0.095, 0.4404, 0.5607], ["O", 0.1169, 0.6077, 0.499], ["O", 0.8488, 0.2198, 0.6668], ["O", 0.0676, 0.0224, 0.7956], ["Hf", 0.6513, 0.9231, 0.8491], ["Hf", 0.3176, 0.4852, 0.6675], ["Tm", 0.6571, 0.8494, 0.6656], ["O", 0.6524, 0.14, 0.9873], ["O", 0.7225, 0.6722, 0.6526], ["O", 0.4905, 0.8509, 0.8624], ["O", 0.6153, 0.6565, 0.9751], ["O", 0.7586, 0.393, 0.532], ["O", 0.4232, 0.7317, 0.762], ["Hf", 0.8667, 0.217, 0.7391], ["Hf", 0.0582, 0.0176, 0.7296], ["O", 0.034, 0.2459, 0.5843], ["O", 0.7054, 0.8203, 0.9001], ["O", 0.4036, 0.9644, 0.7814], ["Tm", 0.693, 0.2428, 0.8177], ["Hf", 0.5871, 0.5704, 0.6619], ["O", 0.2194, 0.7009, 0.6002], ["O", 0.1127, 0.1854, 0.964], ["O", 0.2242, 0.4324, 0.9366], ["O", 0.6981, 0.1981, 0.7417], ["Tm", 0.7847, 0.6922, 0.8439], ["O", 0.0405, 0.9949, 0.6641], ["O", 0.5122, 0.7202, 0.6748], ["O", 0.435, 0.9831, 0.5168], ["O", 0.0975, 0.0989, 0.4959], ["O", 0.2843, 0.8258, 0.6676], ["O", 0.5286, 0.3238, 0.859], ["O", 0.807, 0.9935, 0.9537], ["O", 0.9052, 0.9769, 0.5168], ["Tm", 0.5515, 0.7179, 0.9115], ["Hf", 0.179, 0.2691, 0.9062], ["O", 0.1816, 0.4726, 0.7789], ["Tm", 0.2766, 0.4072, 0.5478], ["O", 0.0323, 0.8167, 0.5765], ["O", 0.6467, 0.1137, 0.4963], ["Hf", 0.3742, 0.8185, 0.8183], ["O", 0.5045, 0.7563, 0.5785], ["O", 0.4537, 0.095, 0.6971], ["O", 0.4363, 0.79, 0.9542], ["Tm", 0.5636, 0.0734, 0.7553], ["O", 0.5941, 0.2731, 0.6651], ["O", 0.0351, 0.538, 0.6335], ["O", 0.4202, 0.4532, 0.7757], ["O", 0.5039, 0.9271, 0.6392], ["O", 0.888, 0.3971, 0.6102], ["Hf", 0.9309, 0.363, 0.5442], ["O", 0.8436, 0.6173, 0.7892], ["O", 0.1034, 0.6458, 0.9797], ["O", 0.9416, 0.5241, 0.9162], ["O", 0.265, 0.6104, 0.7074], ["O", 0.9042, 0.6097, 0.7015], ["Hf", 0.5485, 0.1137, 0.6452], ["O", 0.4605, 0.5384, 0.9119], ["Hf", 0.4644, 0.1872, 0.8965], ["O", 0.9551, 0.7953, 0.9506], ["O", 0.8172, 0.8811, 0.8379], ["O", 0.2702, 0.2377, 0.5295], ["Hf", 0.8542, 0.554, 0.6429], ["O", 0.5085, 0.2421, 0.776], ["Tm", 0.3953, 0.927, 0.7083], ["O", 0.0144, 0.8384, 0.7449], ["Hf", 0.3045, 0.5291, 0.8873], ["O", 0.4663, 0.4483, 0.6892], ["Hf", 0.7488, 0.5639, 0.5476], ["O", 0.769, 0.7352, 0.5291], ["O", 0.7453, 0.4431, 0.6822], ["Hf", 0.0343, 0.6595, 0.9182], ["O", 0.884, 0.0424, 0.7231], ["O", 0.0204, 0.9552, 0.8764], ["Hf", 0.7394, 0.1386, 0.929], ["Hf", 0.381, 0.739, 0.6214], ["O", 0.0483, 0.1886, 0.7315], ["O", 0.4541, 0.0999, 0.5918], ["Hf", 0.7353, 0.3177, 0.6334], ["O", 0.8701, 0.6532, 0.5921], ["O", 0.2577, 0.3953, 0.615], ["Hf", 0.5976, 0.7383, 0.7508], ["O", 0.3524, 0.6344, 0.8356], ["O", 0.2851, 0.3711, 0.8622], ["Tm", 0.2511, 0.0651, 0.8106], ["Tm", 0.0569, 0.6307, 0.5711], ["Hf", 0.1192, 0.3452, 0.7456], ["O", 0.7454, 0.2967, 0.8842], ["O", 0.6836, 0.4954, 0.6064], ["Hf", 0.8783, 0.8996, 0.9016], ["O", 0.8277, 0.0703, 0.8815], ["O", 0.8719, 0.2042, 0.8022], ["O", 0.0115, 0.2935, 0.8905], ["O", 0.4059, 0.4691, 0.5127], ["Tm", 0.5791, 0.3597, 0.7325], ["Hf", 0.6005, 0.4377, 0.9023], ["O", 0.2141, 0.939, 0.7306], ["O", 0.7301, 0.442, 0.9461], ["Hf", 0.3764, 0.3117, 0.808]]}, "structure_after_r2scan": {"lattice_angstrom": [[11.782, 0.0, 0.0], [0.0, 11.782, 0.0], [0.0, 0.0, 31.401]], "sites_fractional": [["Ga", 0.9833, 0.0044, 0.4661], ["In", 0.2081, 0.2176, 0.4664], ["Ga", 0.9941, 0.5132, 0.4724], ["In", 0.2134, 0.7026, 0.4623], ["Ga", 0.5222, 0.0349, 0.4713], ["In", 0.7681, 0.2783, 0.4723], ["Ga", 0.5098, 0.5049, 0.4725], ["In", 0.7168, 0.7273, 0.4669], ["As", 0.1189, 0.3818, 0.4216], ["As", 0.3839, 0.1311, 0.4241], ["As", 0.1058, 0.8696, 0.4245], ["As", 0.3939, 0.631, 0.4234], ["As", 0.6116, 0.3725, 0.424], ["As", 0.8801, 0.1362, 0.4204], ["As", 0.609, 0.8815, 0.4247], ["As", 0.8808, 0.6302, 0.4224], ["Ga", 0.0043, 0.2547, 0.375], ["In", 0.2508, 0.997, 0.3774], ["Ga", 0.9959, 0.7482, 0.3742], ["In", 0.2579, 0.5007, 0.3758], ["Ga", 0.4992, 0.2511, 0.3753], ["In", 0.7509, 0.0005, 0.3763], ["Ga", 0.4999, 0.7565, 0.3749], ["In", 0.7485, 0.4972, 0.3764], ["As", 0.1151, 0.125, 0.3283], ["As", 0.385, 0.375, 0.3283], ["As", 0.1151, 0.625, 0.3283], ["As", 0.385, 0.875, 0.3283], ["As", 0.6151, 0.125, 0.3283], ["As", 0.885, 0.375, 0.3283], ["As", 0.6151, 0.625, 0.3283], ["As", 0.885, 0.875, 0.3283], ["Ga", 0.0, 0.0, 0.2814], ["In", 0.25, 0.25, 0.2814], ["Ga", 0.0, 0.5, 0.2814], ["In", 0.25, 0.75, 0.2814], ["Ga", 0.5, 0.0, 0.2814], ["In", 0.75, 0.25, 0.2814], ["Ga", 0.5, 0.5, 0.2814], ["In", 0.75, 0.75, 0.2814], ["As", 0.1151, 0.375, 0.2345], ["As", 0.385, 0.125, 0.2345], ["As", 0.1151, 0.875, 0.2345], ["As", 0.385, 0.625, 0.2345], ["As", 0.6151, 0.375, 0.2345], ["As", 0.885, 0.125, 0.2345], ["As", 0.6151, 0.875, 0.2345], ["As", 0.885, 0.625, 0.2345], ["Ga", 0.0, 0.25, 0.1876], ["In", 0.25, 0.0, 0.1876], ["Ga", 0.0, 0.75, 0.1876], ["In", 0.25, 0.5, 0.1876], ["Ga", 0.5, 0.25, 0.1876], ["In", 0.75, 0.0, 0.1876], ["Ga", 0.5, 0.75, 0.1876], ["In", 0.75, 0.5, 0.1876], ["As", 0.1151, 0.125, 0.1407], ["As", 0.385, 0.375, 0.1407], ["As", 0.1151, 0.625, 0.1407], ["As", 0.385, 0.875, 0.1407], ["As", 0.6151, 0.125, 0.1407], ["As", 0.885, 0.375, 0.1407], ["As", 0.6151, 0.625, 0.1407], ["As", 0.885, 0.875, 0.1407], ["Ga", 0.0108, 0.993, 0.0947], ["In", 0.2467, 0.2547, 0.0911], ["Ga", 0.9959, 0.501, 0.0931], ["In", 0.2497, 0.7535, 0.09], ["Ga", 0.4952, 0.0028, 0.0938], ["In", 0.7521, 0.2516, 0.0936], ["Ga", 0.4954, 0.4993, 0.0938], ["In", 0.7487, 0.7507, 0.0946], ["As", 0.0936, 0.3674, 0.0438], ["As", 0.3977, 0.1408, 0.0426], ["As", 0.1352, 0.9018, 0.0399], ["As", 0.3705, 0.6066, 0.0445], ["As", 0.6243, 0.3887, 0.0482], ["As", 0.8878, 0.111, 0.0523], ["As", 0.5955, 0.8621, 0.0505], ["As", 0.8868, 0.6338, 0.046], ["Ga", 0.9903, 0.2175, 0.9983], ["In", 0.249, 0.0775, 0.9854], ["Ga", 0.0183, 0.7586, 0.0047], ["In", 0.2109, 0.505, 0.9958], ["Ga", 0.5477, 0.2476, 0.9992], ["In", 0.7352, 0.9915, 0.0137], ["Ga", 0.4939, 0.7281, 0.0016], ["In", 0.7289, 0.5384, 0.9994], ["O", 0.6358, 0.5789, 0.4951], ["Hf", 0.0109, 0.0869, 0.5547], ["Hf", 0.1742, 0.7601, 0.7152], ["O", 0.6804, 0.1824, 0.5935], ["Hf", 0.5009, 0.9139, 0.5723], ["O", 0.1423, 0.0197, 0.5845], ["O", 0.1636, 0.15, 0.8596], ["O", 0.8715, 0.245, 0.9597], ["O", 0.1817, 0.6318, 0.8924], ["O", 0.7158, 0.3879, 0.7776], ["O", 0.2366, 0.8869, 0.8364], ["O", 0.1673, 0.3724, 0.6855], ["O", 0.3188, 0.161, 0.9299], ["O", 0.1961, 0.7188, 0.778], ["Hf", 0.308, 0.5769, 0.7736], ["O", 0.8692, 0.1917, 0.5292], ["Tm", 0.9857, 0.1134, 0.8477], ["O", 0.9438, 0.3595, 0.4796], ["Tm", 0.8509, 0.8343, 0.5734], ["O", 0.9134, 0.5349, 0.527], ["O", 0.878, 0.0314, 0.5915], ["O", 0.3177, 0.8892, 0.5864], ["Hf", 0.8659, 0.0373, 0.6571], ["O", 0.6415, 0.7672, 0.8087], ["O", 0.6459, 0.0543, 0.8134], ["O", 0.6731, 0.9356, 0.5674], ["O", 0.9563, 0.7302, 0.8691], ["O", 0.5956, 0.0758, 0.899], ["Hf", 0.8753, 0.3659, 0.9152], ["O", 0.4145, 0.5628, 0.6246], ["Hf", 0.7399, 0.0852, 0.5478], ["O", 0.0638, 0.7597, 0.6663], ["O", 0.2489, 0.2356, 0.7741], ["O", 0.5278, 0.294, 0.9427], ["O", 0.6915, 0.0262, 0.6621], ["O", 0.8414, 0.8594, 0.6476], ["O", 0.3887, 0.1487, 0.8414], ["Hf", 0.9042, 0.7714, 0.6998], ["Tm", 0.0651, 0.8368, 0.8211], ["Hf", 0.0835, 0.3723, 0.6232], ["O", 0.9439, 0.3745, 0.7413], ["Hf", 0.8128, 0.4981, 0.746], ["O", 0.6665, 0.5691, 0.8759], ["Tm", 0.3028, 0.0672, 0.555], ["O", 0.7505, 0.782, 0.7235], ["O", 0.5691, 0.8884, 0.7257], ["Hf", 0.1491, 0.8613, 0.6164], ["O", 0.6327, 0.5674, 0.728], ["O", 0.09, 0.4318, 0.56], ["O", 0.1191, 0.5963, 0.4996], ["O", 0.849, 0.2114, 0.6659], ["O", 0.0685, 0.0134, 0.7949], ["Hf", 0.6522, 0.9146, 0.848], ["Hf", 0.3154, 0.4766, 0.6658], ["Tm", 0.6556, 0.8407, 0.6646], ["O", 0.6539, 0.1367, 0.9872], ["O", 0.7182, 0.6636, 0.6511], ["O", 0.4919, 0.8409, 0.8613], ["O", 0.616, 0.653, 0.9754], ["O", 0.7548, 0.3859, 0.5305], ["O", 0.4246, 0.7234, 0.761], ["Hf", 0.8679, 0.2084, 0.7387], ["Hf", 0.0579, 0.0082, 0.729], ["O", 0.0321, 0.2369, 0.5838], ["O", 0.7061, 0.8141, 0.8999], ["O", 0.4049, 0.9555, 0.7806], ["Tm", 0.6921, 0.2352, 0.817], ["Hf", 0.5824, 0.5637, 0.6605], ["O", 0.217, 0.6911, 0.5986], ["O", 0.1141, 0.1808, 0.964], ["O", 0.2261, 0.4255, 0.9364], ["O", 0.7002, 0.1902, 0.7411], ["Tm", 0.7863, 0.684, 0.8435], ["O", 0.0388, 0.9857, 0.6632], ["O", 0.5086, 0.7135, 0.6732], ["O", 0.4346, 0.9793, 0.5158], ["O", 0.097, 0.0913, 0.4959], ["O", 0.2815, 0.8176, 0.6658], ["O", 0.529, 0.3175, 0.8585], ["O", 0.8069, 0.9884, 0.954], ["O", 0.9036, 0.9689, 0.5162], ["Tm", 0.5519, 0.7113, 0.911], ["Hf", 0.1794, 0.2629, 0.9052], ["O", 0.1829, 0.4638, 0.7776], ["Tm", 0.2723, 0.4074, 0.5453], ["O", 0.0312, 0.8098, 0.5755], ["O", 0.6459, 0.1124, 0.4955], ["Hf", 0.3748, 0.8105, 0.817], ["O", 0.5002, 0.7496, 0.5764], ["O", 0.4536, 0.0848, 0.6966], ["O", 0.4364, 0.7849, 0.9538], ["Tm", 0.5675, 0.0645, 0.7535], ["O", 0.5929, 0.264, 0.6651], ["O", 0.0325, 0.5281, 0.6329], ["O", 0.4223, 0.4452, 0.7748], ["O", 0.5017, 0.9202, 0.6381], ["O", 0.8844, 0.3893, 0.6086], ["Hf", 0.928, 0.3542, 0.5437], ["O", 0.8465, 0.6057, 0.7892], ["O", 0.1068, 0.643, 0.98], ["O", 0.943, 0.5172, 0.9192], ["O", 0.265, 0.6022, 0.7062], ["O", 0.9015, 0.6025, 0.7002], ["Hf", 0.5462, 0.1058, 0.6444], ["O", 0.4606, 0.5323, 0.9117], ["Hf", 0.4649, 0.181, 0.8958], ["O", 0.9581, 0.7914, 0.9507], ["O", 0.8178, 0.8736, 0.8375], ["O", 0.2685, 0.2353, 0.5286], ["Hf", 0.8509, 0.5457, 0.6418], ["O", 0.5124, 0.2343, 0.7759], ["Tm", 0.3957, 0.9153, 0.7071], ["O", 0.0145, 0.8283, 0.7443], ["Hf", 0.305, 0.5213, 0.8866], ["O", 0.4634, 0.4399, 0.6877], ["Hf", 0.7464, 0.556, 0.5464], ["O", 0.7668, 0.7283, 0.5285], ["O", 0.746, 0.4331, 0.6818], ["Hf", 0.0348, 0.653, 0.9187], ["O", 0.8842, 0.0341, 0.7225], ["O", 0.0202, 0.9471, 0.8755], ["Hf", 0.74, 0.1334, 0.9284], ["Hf", 0.3774, 0.7305, 0.6194], ["O", 0.0508, 0.179, 0.7311], ["O", 0.4495, 0.0937, 0.5914], ["Hf", 0.7334, 0.3092, 0.6333], ["O", 0.8685, 0.6464, 0.5916], ["O", 0.255, 0.3911, 0.6129], ["Hf", 0.5995, 0.7288, 0.7504], ["O", 0.3513, 0.6252, 0.8345], ["O", 0.2867, 0.3635, 0.8615], ["Tm", 0.2536, 0.0573, 0.8091], ["Tm", 0.0532, 0.6226, 0.571], ["Hf", 0.1209, 0.3356, 0.7445], ["O", 0.745, 0.291, 0.884], ["O", 0.6819, 0.4871, 0.6057], ["Hf", 0.8785, 0.8935, 0.9019], ["O", 0.8295, 0.0642, 0.8819], ["O", 0.8717, 0.1968, 0.8016], ["O", 0.0121, 0.2873, 0.8902], ["O", 0.4032, 0.4657, 0.5092], ["Tm", 0.5793, 0.3548, 0.7315], ["Hf", 0.6002, 0.4309, 0.9022], ["O", 0.2139, 0.9304, 0.7294], ["O", 0.7295, 0.4353, 0.9461], ["Hf", 0.3792, 0.304, 0.8072]]}, "definitions": "The barrier for holes is the channel's valence edge less the insulator's, and that for electrons is the insulator's conduction edge less the channel's. By our own rule, the glass's valence edge passes over one filled level for every 20 anions, which in oxides usually puts it 0.2 to 0.7 eV under the highest, and with nitrogen can put it further. Its conduction edge passes over up to as many empty levels that are spread over fewer than ten atoms.", "run_times": ["r²SCAN and HSE06 on the channel's crystal in our DFT code (8 atoms): 279 s on 16 vCPUs (AMD EPYC).", "melt, quench and vibrations of the glass with PET-MAD, 6 runs (97 atoms): 1,733 to 1,949 s each on 4 vCPUs (AMD EPYC).", "r²SCAN relaxation of the glass in our DFT code, 6 runs (97 atoms): 218 to 363 s each on 16 vCPUs (Intel Xeon).", "levels of the glass in our DFT code, once with HSE06 and twice with dielectric-dependent PBE0, 6 runs (97 atoms): 447 to 944 s each on 16 vCPUs (AMD EPYC, Intel Xeon).", "melt and quench of the insulator on the channel with PET-MAD, 10 runs (234 atoms): 416 to 1,401 s each on 16 vCPUs (AMD EPYC, Intel Xeon).", "r²SCAN relaxation of the stack in our DFT code, 10 runs (234 atoms): 412 to 1,398 s each on 16 vCPUs (Intel Xeon)."]}